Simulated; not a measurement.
{"film": "amorphous In–Ga–Sn oxide (In:Ga:Sn = 1:1:1)", "defect": "one H in an oxygen vacancy", "series": "Single H atoms in oxygen vacancies in amorphous In–Ga–Sn oxide (In:Ga:Sn = 1:1:1), from site to site", "method": "Plane-wave PAW DFT in our DFT code, at the one k-point (¼, ¼, ¼) and at the film's own fixed lattice. r²SCAN found the structures, with the middle of a smooth cutoff at 330 eV in the searches and then at 540 eV. HSE06, DD-PBE0 and HISS are single points at those structures, at 510 eV. DD-PBE0 has 1/ε∞ = 0.269 of exact exchange, by the film's calculated ε∞, and HISS is a double range-separated hybrid. An even number of electrons was relaxed without spin, and then tested for a lower magnetic state in r²SCAN, but in the hybrids only at saddles with a narrow gap. \"HSE06, relaxed\" is no single point, but has each structure converged again in HSE06. At each charge DFT relaxed starting structures about the site, and for a full shell that stayed there a learned potential proposed more. The lowest form at the site was taken, which needn't be the lowest in the cell. Where hops were searched, it then settled, step by step, into any lower minimum that it reaches with its electrons kept, either over less than 0.2 eV or, if that minimum is no hop away, by a way no higher than its lowest hop. Values are for the settled form unless they say otherwise. Only forms with the H on metal were searched, and a hydroxyl beside trapped electrons may lie lower, as one did by 1.1 eV in r²SCAN in a cell of amorphous SnO₂. Further electrons count as the defect's if a metal within 4.2 Å of the H has a good share of them, so their trap may be a new bond beside it. Some starts at −1 moved metals, an O or the H by 1 to 3 Å to make room for one, and how fast such a form arises is unknown. The learned potential followed up only the first round of those starts, and only where that gave a new or lower form. A formation energy has the Fermi level at the conduction edge, counts O from ½O₂ and H from ½H₂ at rest, and has Kumagai and Oba's correction for a charge's images. A level (q/q′) is the Fermi level at which those charges tie. Levels are counted from the same method's conduction edge in the perfect cell, with its atoms at rest, so a negative one is in the gap and a positive one in the band. That edge is at Γ, from a 2×2×2 mesh. Electrons that spread over more than a quarter of the atoms are the band's, and give no value. Atoms' shares and charges, lengths and harmonic wavenumbers are r²SCAN's. A free energy adds the ideal gas and three modes for each atom that comes or goes, and no other change in the film's vibrations or edges. To see whether the glass itself had relaxed, each full shell's form was undone, with any missing O put back in the best of up to 25 holes. A form one hop away wasn't, and may include such a gain. It's the end of one of the lowest few hops, and others may end lower. A metal counts as bonded to O and to H within 2.65 and 2.45 Å for In, 2.35 and 2.2 Å for Ga and 2.6 and 2.35 Å for Sn. A bond to O is broken or made if it passes that by 0.15 Å on both sides. Coordinates are in Å from the O, the vacant site, the H or the middle of two H.", "film's_making": "The film is modelled by 6 cubic and periodic cells of 152 atoms, with no surface and no hydrogen of their own. They're fully oxidised (In at +3, Ga at +3, Sn at +4), so no cation dopes them, and they have no carriers. A learned potential cooled each from a melt, at 30 K/ps from 1,900 to 700 K, at no pressure. Its cations began mixed at random, and cells so small can't show whether they would separate. r²SCAN relaxed the cells to zero pressure, though a cube keeps a shear stress, mostly of 1 to 2 GPa, and aged them: it put a vacancy (neutral, and +2) or a proton at each O, or a hydride beside each metal atom, relaxed, undid that and relaxed again, and kept forms that were over 0.04 eV lower with no O–O or metal–metal bond. A wider search can still find lower ones. A sputtered or ALD film isn't made so, and its structure may differ.", "known_errors": "A random sample of defects was repeated, across some tens of amorphous oxides of In or Sn with various other cations. At the same structures, 34 r²SCAN levels differed in VASP by 0.03 eV, and 70 formation energies by 0.05 (root mean squares; 2 and 4% of the gap). From each method's conduction edge, 136 levels lay on average 0.53 eV higher in r²SCAN than in the RPA with G₀W₀'s edge, and 0.38 higher in HSE06 (20 and 14% of G₀W₀'s gap). DD-PBE0's and HISS's differed from the RPA's by 2 and 4% of it (root mean squares), though their gaps are 19 and 23% wider. None of those was a one-electron level, or that of a hydroxyl's own search. The following tests are of the same methods in amorphous In–Ga–Zn oxides, and not in this film. At 34 sites r²SCAN's search was repeated with twice the effort and another seed. Of their 60 forms, 49 kept their energy within 0.05 eV. Seven came out lower, by up to 0.4 eV (about 30% of r²SCAN's gap), and four higher, by up to 0.75. Forms in five compositions were relaxed again in cells eight times as large, in r²SCAN at the lower cutoff and with no new search. Some bare vacancies then gave their electrons to the band, and fell by 0.4 to 1.5 eV (30% of r²SCAN's gap or more), so the small cell can hold forms that a film wouldn't. They were all three neutral ones whose filled level lay within 0.3 eV of the conduction edge, three of 13 from there to 0.7, and seven of nine at +1 within 0.6, but none of 13 deeper forms. With electrons kept at the defect, 39 levels moved by 0.05 eV (root mean square; 4% of that gap), and 81 formation energies by 0.06, but 20 others, in which more than five atoms move over 0.5 Å, by 0.18 (15%). Those tests were made before starts that rearrange the film were added at −1. With about twice the starts, that form's energy then stayed within 0.05 eV at 11 of 16 sites, fell at two, by up to 0.7 eV (about half of r²SCAN's gap), and rose at three, by up to 0.5. In cells eight times as large, 20 forms with two electrons trapped beside one H were relaxed again too. Five of the nine whose filled level lay over r²SCAN's conduction edge or within 0.3 eV of it gave them to the band, but none of 11 deeper ones. With their electrons kept, their levels moved by 0.05 eV (root mean square; 3% of r²SCAN's gap).", "lab_check": "Nothing that this method gives for defects in this film has been checked against measurements. Against six measured amorphous oxides with Sn or Mg, HSE06's gaps were on average 31% too narrow, and HISS's and DD-PBE0's 12 and 15% off (root mean squares). What follows is of the same method in oxides of In, Ga and Zn alone. We found no measured thermodynamic level or formation energy of this defect in an amorphous film, so those and their trends with composition are unchecked. In crystalline ZnO, r²SCAN makes H on an O site a shallow donor, as is observed. Five of hydrogen's harmonic wavenumbers in crystalline ZnO and In₂O₃ were 5.3% from measured ones in r²SCAN (root mean square, with the stretches' anharmonicity taken out), which just misses our bar of 5%. This defect's two were 8% low and 5% high. HSE06's gap of amorphous InGaZnO₄ is 21% under measured ones, and DD-PBE0's and HISS's are 8 to 9% over.", "cell": {"atoms": "In19 Ga19 Sn19 O95", "side_Å": 12.55, "film's_density_g/cm³": 6.24}, "site": "cell 2, site 86 (InGaSn), an O that was chosen at random, apart from its cell's others, but its defect then led to a lower form of the cell, in which it needn't be a typical one", "that_O_in_the_perfect_film": {"its_metals_(and_how_many_O_each_has)": "Ga at 1.87 Å (4 O), Sn at 2.07 Å (6 O), In at 2.12 Å (6 O)", "Bader_charge_e": -1.29, "electron's_potential_energy_over_the_mean_at_O_eV": -0.33, "atoms_within_3.5_Å_xyz": "O 0.00 0.00 0.00; Ga 1.84 0.32 -0.11; Sn -0.18 -0.83 -1.89; In -1.44 0.52 1.47; O 1.94 -0.56 -1.67; O -1.41 0.85 -2.33; O 0.10 -0.23 2.85; O 2.04 2.09 -0.52; O 0.49 -2.73 -1.45; O -1.94 -1.81 -1.81; O -2.62 -1.36 1.43; O -0.65 3.18 -0.50; O 3.09 -0.03 1.13; O -0.13 2.53 2.13; Sn 1.02 3.21 0.72"}, "cell's_gap_eV": {"r²SCAN": 1.53, "HSE06": 2.58, "DD-PBE0": 3.47, "HISS": 3.57, "HSE06, relaxed": 2.67}, "calculated_static_permittivity_in_the_correction": 13.7, "charges": [{"charge": "+1", "starting_structures": "29", "hydrogen_is": "H on metal", "hydrogen": [{"nearest_O_Å": 2.625, "its_metals": "Sn at 1.93 Å (5 O), In at 1.97 Å (5 O)", "Bader_charge_e": -0.44}], "from_the_chosen_site_Å": 0.39, "film's_change": {"furthest_move": "Ga by 1.10 Å", "move_over_0.5_Å": "1 Ga", "bonds_made": "1 Ga–O"}, "atoms_within_3.5_Å_xyz": "H 0.00 0.00 0.00; Sn 0.24 -0.77 -1.76; In -1.11 0.56 1.53; O -1.01 0.88 -2.26; O 2.28 -0.47 -1.57; O 0.43 -0.23 2.85; O -1.52 -1.79 -1.76; O -2.26 -1.33 1.47; O 0.91 -2.66 -1.28; O -0.26 3.14 -0.45; O -3.11 0.95 0.48; Ga 3.21 0.61 -0.47; O 0.21 2.50 2.17; O 2.43 2.23 -0.59", "H's_wavenumbers_cm⁻¹": [1306, 775, 656], "formation_energy_eV": {"r²SCAN": 3.08, "HSE06": 3.09, "DD-PBE0": 3.49, "HISS": 3.71, "HSE06, relaxed": 3.16}, "of_which_the_images'_correction_in_r²SCAN_eV": 0.08, "a_lower_form_one_hop_away": {"hop": "from H on metal to a hydroxyl", "barrier_in_r²SCAN_eV": 1.47, "formation_energy_eV": {"r²SCAN": 2.59, "HSE06": 2.58, "DD-PBE0": 3.0, "HISS": 3.43, "HSE06, relaxed": 2.64}}, "to_add_for_a_free_energy_eV": {"for its O, against 0.2 bar of O₂": {"100 °C": -0.39}, "for its H, against 0.05 bar of H₂": {"100 °C": 0.28, "250 °C": 0.4}, "note": "Those two gases can't be in equilibrium together. In H₂, water sets a far lower potential for O, which wasn't calculated."}}, {"charge": "0", "starting_structures": "11, of which 6 gave electrons to the conduction band", "hydrogen_is": "H on metal", "hydrogen": [{"nearest_O_Å": 2.471, "its_metals": "Ga at 1.64 Å (3 O), In at 2.19 Å (5 O)", "Bader_charge_e": -0.45}], "trapped_electrons": {"of_the_highest_filled_level": "Sn with 4 O has 30% (and gains 0.62 e)"}, "from_the_chosen_site_Å": 0.58, "film's_change": {"furthest_move": "O by 0.77 Å", "move_over_0.5_Å": "2 O", "bonds_broken": "1 Ga–O and 1 Sn–O", "bonds_made": "1 In–O and 1 Sn–O"}, "trapped_electrons'_Kohn–Sham_level_eV": {"r²SCAN": -0.14, "HSE06": -0.68, "DD-PBE0": -1.49, "HISS": -1.28, "HSE06, relaxed": -0.75}, "formation_energy_eV": {"r²SCAN": 4.66, "HSE06": 4.44, "DD-PBE0": 4.45, "HISS": 4.62, "HSE06, relaxed": 4.45}}, {"charge": "−1", "starting_structures": "62, of which 33 gave electrons to the conduction band, 3 went to another place or bonding and 6 trapped their charge elsewhere in the film", "hydrogen_is": "H on metal", "hydrogen": [{"nearest_O_Å": 2.646, "its_metals": "Sn at 1.91 Å (5 O), In at 1.97 Å (5 O)", "Bader_charge_e": -0.45}], "trapped_electrons": {"of_the_highest_filled_level": "Sn with 5 O has 25% (and gains 0.83 e), Ga with 4 O has 6% (and gains 0.12 e)", "closest_of_those_metals": "Sn–Ga at 2.80 Å, against 3.12 in the perfect film"}, "from_the_chosen_site_Å": 0.53, "film's_change": {"furthest_move": "Ga by 1.34 Å", "move_over_0.5_Å": "2 Ga and 3 O", "bonds_broken": "1 Ga–O", "bonds_made": "2 Ga–O and 1 Sn–O"}, "atoms_within_3.5_Å_xyz": "H 0.00 0.00 0.00; Sn 0.42 -0.67 -1.73; In -1.05 0.70 1.51; O -0.88 0.91 -2.32; O 2.32 0.04 -1.64; O -1.29 -1.79 -1.80; O -2.19 -1.24 1.40; O 0.52 -0.14 2.85; O 1.17 -2.52 -1.17; O -0.09 3.07 -0.52; O -3.03 1.01 0.43; Sn 1.54 2.88 0.81; O 0.01 2.64 2.14", "H's_wavenumbers_cm⁻¹": [1364, 749, 666], "trapped_electrons'_Kohn–Sham_level_eV": {"r²SCAN": 0.2, "HSE06": -0.24, "DD-PBE0": -1.0, "HISS": -0.65, "HSE06, relaxed": -0.73}, "formation_energy_eV": {"r²SCAN": 4.88, "HSE06": 4.76, "DD-PBE0": 4.46, "HISS": 5.04, "HSE06, relaxed": 4.69}, "of_which_the_images'_correction_in_r²SCAN_eV": 0.13, "to_add_for_a_free_energy_eV": {"for its O, against 0.2 bar of O₂": {"100 °C": -0.39}, "for its H, against 0.05 bar of H₂": {"100 °C": 0.29}, "note": "Those two gases can't be in equilibrium together. In H₂, water sets a far lower potential for O, which wasn't calculated."}}], "level_(+1/−1)_from_the_conduction_edge_eV": {"r²SCAN": 0.9, "HSE06": 0.83, "DD-PBE0": 0.49, "HISS": 0.66, "HSE06, relaxed": 0.77}, "that_level_with_the_lower_forms_one_hop_away_eV": {"r²SCAN": 1.14, "HSE06": 1.09, "DD-PBE0": 0.73, "HISS": 0.8, "HSE06, relaxed": 1.03}, "stable_charge_at_the_conduction_edge,_before_any_hop": {"r²SCAN": "+1", "HSE06": "+1", "DD-PBE0": "+1", "HISS": "+1", "HSE06, relaxed": "+1"}, "those_methods_agree_on_it": true, "notes": ["Adding this defect and undoing it lowered the cell by 2.08 eV in r²SCAN, so the search began again from the lower cell, in which the chosen O may have moved, and all values are counted from that.", "At charge 0, in r²SCAN, the highest filled level lies over the conduction edge or within 0.6 eV of it, so in a larger cell the band may take its electrons.", "At charge −1, in r²SCAN and HSE06, the highest filled level lies over the conduction edge or within 0.3 eV of it, so in a larger cell the band may take its electrons.", "At charge −1, a start whose charge was trapped further off, and so doesn't count as this defect's, lay 1.1 eV lower in the search."], "note_on_the_runs": "A run of rough relaxations has up to four, with the time of all and the steps of the longest.", "run_times": ["rough r²SCAN relaxations of a search, in our DFT code, 96 runs (152 atoms): 53 to 1,836 s each on 4 vCPUs (AMD EPYC, AMD EPYC 9755, Intel Xeon).", "relaxations with a learned potential, and not DFT, 3 runs (152 atoms): 4 to 8 s each on one shared H100.", "r²SCAN relaxation and single point, in our DFT code, 5 runs (152 atoms): 151 to 439 s each on 8 vCPUs (AMD EPYC, AMD EPYC 9755).", "single points in HSE06, DD-PBE0, HISS, with the search for lower states, in our DFT code, 4 runs (152 atoms): 37 to 156 s each on one H100.", "HSE06 relaxation and single point, in our DFT code, 4 runs (152 atoms): 21 to 56 s each on one H100.", "r²SCAN force constants by finite differences, in our DFT code, 3 runs (152 atoms): 137 to 192 s each on 8 vCPUs (AMD EPYC, AMD EPYC 9755).", "the molecule O₂ in each method, in our DFT code (2 atoms): 188 s on 8 vCPUs (Intel Xeon).", "the molecule H₂ in each method, in our DFT code (2 atoms): 237 s on 8 vCPUs (Intel Xeon).", "single points in r²SCAN, HSE06, DD-PBE0, HISS, with the search for lower states, in our DFT code (152 atoms): 128 s on one H100.", "single points in HSE06, with the search for lower states, in our DFT code (152 atoms): 37 s on one H100."]}